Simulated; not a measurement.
{"subject": "A step of wet etching: the Si–Cl bond of SiH₃–Cl, attacked in water by H₃O⁺ (hydrolysis), with 3 further water molecules", "context": "The molecule can be a dissolved product of etching. The etchant is met in acid baths. Clusters and etchants are crossed systematically, so this needn't be a workable etch, and one step's rate isn't a film's etch rate.", "cluster_smiles": "[SiH3:1][Cl:2]", "etchant_smiles": "[OH3+:3]", "numbered_atoms": "1 is the centre, 2 leaves it, and 3 or an atom like it attacks. Protons on N, O, S and halogens are free to move, so the names are of the starting forms.", "total_charge": 1, "method": {"search": "A learned potential (OrbMol-v2), with a correction for the solvent that we fitted to DFT, searched at random for the complexes, intermediates and saddles, with protons passing directly or by way of the other molecules. It kept only paths on which the named etchant breaks the named bond, though a water may bind the centre too, and which leave the cluster's other bonds whole. So an attack by another of the molecules, on another bond or on a capping group may be faster. Most of that search ran on a quicker network that we taught to copy the potential, which then refined the lowest. All structures are closed shells, so no path by way of radicals, or of the solid's own electrons and holes, was searched.", "structures_and_vibrations": "B3LYP-D4 in PySCF, in a C-PCM continuum of water with SMD's radii (but at least 2 Å for metals), then converged the lowest candidates, followed each saddle downhill to both its ends by relaxations in short steps, and gave the vibrations, by differences of its forces. Its basis is def2-SVP on H to F, and def2-TZVP on heavier atoms without the main groups' f functions, with diffuse functions on N, chalcogens and halogens. Every structure, vibration and energy here is from DFT or beyond. ", "energies": "Final energies are single points by PySCF, in the def2-TZVPD basis with density fitting, in SMD's continuum of water at 25 °C, with SMD18's radii for Br and I and at least 2 Å for each metal. Elements past Kr have def2's scalar-relativistic core potentials, and there is no other relativity, no spin–orbit coupling and no counterpoise correction. The second continuum is C-PCM, with 1.2 times the van der Waals radii (1.32 Å for H, and at least 2.4 Å for metals) and no surface tensions. The values in a vacuum are on the same structures. There most ions with two or more negative charges don't bind their last electrons, which only the basis holds in. CCSD(T) is a composite estimate of its basis limit in a vacuum, with ωB97M-V's solvation energy added: Hartree–Fock in quadruple zeta, MP2's correlation extrapolated from triple and quadruple zeta (both by PySCF), and Psi4's DLPNO-CCSD(T) less its local MP2 in triple zeta, with its normal cut-offs, but for a tight one on pairs and looser ones on triples. The bases are jun-cc-pV(n+d)Z for H, B to F and Al to Cl, cc-pwCVnZ for the d block, and aug-cc-pwCVnZ less its highest diffuse shell for the heavier p block, with core potentials from Cu on. The d block's outer cores and the heavier p block's d shells are correlated, and other cores are frozen. On 14 small reactions of ours, the local approximation was 0.014 eV (0.6% of their mean size) from canonical CCSD(T) on average, and at most 0.04 eV (3%), and bound every complex a little too weakly.", "charges_and_bond_orders": "Charges, Wiberg's bond orders (both in intrinsic atomic orbitals) and frontier levels are ωB97M-V's in SMD. Atoms are numbered by their lines in that point's own structure, and angles are in degrees.", "free_energies": "A free energy adds to each method's energy the zero-point and thermal terms of a rigid rotor and harmonic oscillator, with Grimme's free-rotor entropy for soft modes, at 1 mol/L. Each state is the lowest arrangement that was found for it, with no symmetry number or entropy of conformers, so values are for one bond. Changes of conformer and of hydrogen bonds, the moves of protons away from an intermediate's centre or within the reactants' and products' complexes, and a metal's uptake of water are all taken to be fast.", "barriers_and_rates": "The barrier is the largest rise in free energy along the path, from the separate reactants, their complex, or any intermediate that is reached before that rise's top. B3LYP-D4, with estimated thermal terms, judges which minima off the path are so reached. But where such a minimum seemed deep enough to raise the barrier, and its way in lay within about 30 kJ/mol of that top, ωB97M-V at 25 °C settles it for all methods. Every method's barrier is along the path that is lowest by ωB97M-V, which needn't be its own lowest. Rates are Eyring's, with no tunnelling or recrossing. The continuum is that of pure water at 25 °C at every temperature, which is a rough stand-in for a hot or concentrated bath, and its own entropy is counted in the energy. Bringing molecules together costs a gas's entropy here, so a barrier from the separate reactants probably grows too fast with temperature, by roughly 15 kJ/mol in 100 K, and these rates give no reliable activation energy."}, "known_errors": "These calculations missed their check against measurements, in every method. On 31 measured rates of molecules in water, ωB97M-V's barriers are 13 kJ/mol (17%) off on average, which is over a hundredfold in rate. It orders 49 of 53 clearly different pairs of molecules' rates rightly, but its differences are about as far off as the measured ones are large. Against 19 etch rates of Si, Ge and their compounds, each taken as one site's barrier, it's 27 kJ/mol (30%) off, and orders only 16 of 21 clear pairs rightly, so it doesn't predict selectivities. Its 22 activation energies are 30 kJ/mol (51%) too low on average. No molecule tested an oxidation, fluoride's attack on Si, or any bond of Si or Ge but Si–O, and nothing tested HfO₂, ZrO₂, a low-k film or any III–V compound but AlN. H₃O⁺ has to stay beside the bond, and one of its own few waters attacks, so its barrier is probably higher than in a bath. Water's own path also runs in such a bath, so a barrier above water's doesn't mean that this etchant slows the step. In our own tests, three new searches in place of the one, with an earlier and less thorough way of following them up, moved 102 barriers by 4 kJ/mol (6%) on average, 13 of them by over 10, and by at most 26. Converging and vibrating the structures again in a triple-zeta basis on every atom moved 21 smaller cases' barriers by 1.2 kJ/mol (1.4%) on average, and by at most 4. The forces leave out the grid's response. Adding it, on a finer grid, moved 34 structures' free energies by 0.3 kJ/mol on average (0.4% of a typical barrier), and by at most 3.", "separate_reactants": {"about": "The zero of every level is the cluster alone at 1 mol/L, and the etchant together with its waters at 1 mol/L, each in the continuum.", "cluster": {"centre": "Si1", "centre's_charge": 0.82, "centre's_neighbours": [{"atoms": "Si1–Cl2", "group": "Cl, which leaves", "length_ang": 2.093, "bond_order": 0.86, "charge": -0.38, "hydrogen_bonds_accepted": 0}, {"atoms": "Si1–H3", "group": "H", "length_ang": 1.477, "bond_order": 0.93, "charge": -0.15, "angle_from_the_leaving_atom": 107}, {"atoms": "Si1–H4", "group": "H", "length_ang": 1.477, "bond_order": 0.93, "charge": -0.15, "angle_from_the_leaving_atom": 107}, {"atoms": "Si1–H5", "group": "H", "length_ang": 1.477, "bond_order": 0.93, "charge": -0.15, "angle_from_the_leaving_atom": 107}], "highest_filled_eV": -11.199, "lowest_empty_eV": 0.975}, "etchant_with_its_waters": {"molecules": "H₃O⁺ + 3 H₂O", "highest_filled_eV": -12.24, "imaginary_modes_counted_as_real_per_cm": ["30i"]}}, "mechanism": "associative: the centre takes a new group, and the bond breaks afterwards", "lowest_path_found": [{"point": "the reactants' complex", "molecules": "SiH₃Cl + H₃O⁺ + 3 H₂O", "energy_without_thermal_terms_by_ωB97M-V_kJ_per_mol": -16.4, "centre": "Si1", "centre's_charge": 0.8, "centre's_neighbours": [{"atoms": "Si1–Cl2", "group": "Cl, which leaves", "length_ang": 2.123, "bond_order": 0.8, "charge": -0.42, "hydrogen_bonds_accepted": 0}, {"atoms": "Si1–H7", "group": "H", "length_ang": 1.473, "bond_order": 0.93, "charge": -0.15, "angle_from_the_leaving_atom": 104}, {"atoms": "Si1–H8", "group": "H", "length_ang": 1.473, "bond_order": 0.93, "charge": -0.14, "angle_from_the_leaving_atom": 105}, {"atoms": "Si1–H9", "group": "H", "length_ang": 1.473, "bond_order": 0.93, "charge": -0.15, "angle_from_the_leaving_atom": 104}], "imaginary_modes_counted_as_real_per_cm": ["93i", "7i"]}, {"point": "held point 1", "what": "No lower saddle was found for this part, in which Si1–O5 forms. In its place this is the structure relaxed with Si1–O5 held apart, from which DFT falls to the bonded side when it's let go.", "force_left_on_that_bond_eV_per_ang": 0.05, "free_energy_at_25_C_kJ_per_mol": {"ωB97M-V": 51.3, "PBE0-D3(BJ)": 51.9, "LC-ωPBE-D3(BJ)": 53.1, "CCSD(T)": 53.0, "ωB97M-V in C-PCM": 64.8}, "energy_without_thermal_terms_by_ωB97M-V_kJ_per_mol": -1.5, "centre": "Si1", "centre's_charge": 0.81, "centre's_neighbours": [{"atoms": "Si1–Cl2", "group": "Cl, which leaves", "length_ang": 2.101, "bond_order": 0.85, "charge": -0.39, "hydrogen_bonds_accepted": 0}, {"atoms": "Si1–O5", "group": "OH₂", "length_ang": 3.368, "bond_order": 0.03, "charge": -0.83, "hydrogen_bonds_accepted": 0, "angle_from_the_leaving_atom": 179}, {"atoms": "Si1–H7", "group": "H", "length_ang": 1.475, "bond_order": 0.93, "charge": -0.15, "angle_from_the_leaving_atom": 107}, {"atoms": "Si1–H8", "group": "H", "length_ang": 1.476, "bond_order": 0.93, "charge": -0.14, "angle_from_the_leaving_atom": 107}, {"atoms": "Si1–H9", "group": "H", "length_ang": 1.475, "bond_order": 0.93, "charge": -0.15, "angle_from_the_leaving_atom": 107}]}, {"point": "intermediate 1", "what": "an adduct", "molecules": "SiH₅OCl + H₃O⁺ + 2 H₂O", "free_energy_at_25_C_kJ_per_mol": {"ωB97M-V": 50.1, "PBE0-D3(BJ)": 50.5, "r²SCAN-D4": 50.6, "LC-ωPBE-D3(BJ)": 54.0, "CCSD(T)": 55.4, "ωB97M-V in C-PCM": 60.5}, "energy_without_thermal_terms_by_ωB97M-V_kJ_per_mol": -14.2, "centre": "Si1", "centre's_charge": 0.85, "centre's_neighbours": [{"atoms": "Si1–Cl2", "group": "Cl, which leaves", "length_ang": 2.265, "bond_order": 0.61, "charge": -0.56, "hydrogen_bonds_accepted": 0}, {"atoms": "Si1–O5", "group": "OH₂", "length_ang": 2.065, "bond_order": 0.3, "charge": -0.71, "hydrogen_bonds_accepted": 0, "angle_from_the_leaving_atom": 178}, {"atoms": "Si1–H7", "group": "H", "length_ang": 1.472, "bond_order": 0.92, "charge": -0.17, "angle_from_the_leaving_atom": 94}, {"atoms": "Si1–H8", "group": "H", "length_ang": 1.472, "bond_order": 0.92, "charge": -0.17, "angle_from_the_leaving_atom": 94}, {"atoms": "Si1–H9", "group": "H", "length_ang": 1.474, "bond_order": 0.92, "charge": -0.17, "angle_from_the_leaving_atom": 94}]}, {"point": "saddle 1", "what": "Between the two ends of its descents, Si1–Cl2 breaks and H16 moves from O5 to O4.", "unstable_mode_per_cm": "538i", "that_mode_mostly_changes": ["O5–H16", "O4–H16"], "free_energy_at_25_C_kJ_per_mol": {"ωB97M-V": 63.9, "PBE0-D3(BJ)": 60.3, "r²SCAN-D4": 55.3, "LC-ωPBE-D3(BJ)": 66.7, "CCSD(T)": 73.0, "ωB97M-V in C-PCM": 74.3}, "energy_without_thermal_terms_by_ωB97M-V_kJ_per_mol": 8.1, "centre": "Si1", "centre's_charge": 0.94, "centre's_neighbours": [{"atoms": "Si1–Cl2", "group": "Cl, which leaves", "length_ang": 2.807, "bond_order": 0.24, "charge": -0.67, "hydrogen_bonds_accepted": 1}, {"atoms": "Si1–O5", "group": "OH", "length_ang": 1.769, "bond_order": 0.54, "charge": -0.78, "hydrogen_bonds_accepted": 1, "angle_from_the_leaving_atom": 171}, {"atoms": "Si1–H7", "group": "H", "length_ang": 1.467, "bond_order": 0.94, "charge": -0.16, "angle_from_the_leaving_atom": 77}, {"atoms": "Si1–H8", "group": "H", "length_ang": 1.471, "bond_order": 0.92, "charge": -0.17, "angle_from_the_leaving_atom": 79}, {"atoms": "Si1–H9", "group": "H", "length_ang": 1.471, "bond_order": 0.94, "charge": -0.14, "angle_from_the_leaving_atom": 85}], "other_changing_bonds": [{"atoms": "O4–H16", "length_ang": 1.202, "bond_order": 0.42}, {"atoms": "O5–H16", "length_ang": 1.217, "bond_order": 0.41}]}, {"point": "the products' complex", "molecules": "SiH₄O + Cl⁻ + 2 H₃O⁺ + H₂O", "energy_without_thermal_terms_by_ωB97M-V_kJ_per_mol": -10.2, "centre": "Si1", "centre's_charge": 1.04, "centre's_neighbours": [{"atoms": "Si1–Cl2", "group": "Cl, which leaves", "length_ang": 4.076, "bond_order": 0, "charge": -0.7, "hydrogen_bonds_accepted": 2}, {"atoms": "Si1–O4", "group": "OH", "length_ang": 1.675, "bond_order": 0.71, "charge": -0.85, "hydrogen_bonds_accepted": 1}, {"atoms": "Si1–H7", "group": "H", "length_ang": 1.482, "bond_order": 0.91, "charge": -0.18}, {"atoms": "Si1–H8", "group": "H", "length_ang": 1.478, "bond_order": 0.94, "charge": -0.16}, {"atoms": "Si1–H9", "group": "H", "length_ang": 1.481, "bond_order": 0.92, "charge": -0.17}]}], "barrier": {"range_over_the_methods_kJ_per_mol": 19.0, "that_range_as_percent_of_ωB97M-V's_barrier": 30, "by_ωB97M-V_it_runs": "from the separate reactants to saddle 1", "its_parts_by_ωB97M-V_kJ_per_mol": {"energy_in_a_vacuum": 109.7, "the_continuum": -101.6, "zero_point_energy": 4.6, "thermal_enthalpy": -5.0, "minus_T_times_entropy": 56.2}, "the_same_rise_by_the_structures'_B3LYP-D4_kJ_per_mol": 67.1}, "rates": [{"celsius": 25, "barrier_by_ωB97M-V_kJ_per_mol": 63.9, "log10_of_the_rate_per_second_with_1_mol_per_L_of_etchant": {"ωB97M-V": 1.6, "PBE0-D3(BJ)": 2.2, "r²SCAN-D4": 3.1, "LC-ωPBE-D3(BJ)": 1.1, "CCSD(T)": 0.0, "ωB97M-V in C-PCM": -0.2}, "log10_of_the_dilute_rate_constant_from_the_separate_reactants_by_ωB97M-V_L_per_mol_s": 1.6}, {"celsius": 80, "barrier_by_ωB97M-V_kJ_per_mol": 73.8, "log10_of_the_rate_per_second_with_1_mol_per_L_of_etchant": {"ωB97M-V": 1.9, "PBE0-D3(BJ)": 2.5, "r²SCAN-D4": 3.2, "LC-ωPBE-D3(BJ)": 1.5, "CCSD(T)": 0.6, "ωB97M-V in C-PCM": 0.4}}, {"celsius": 160, "barrier_by_ωB97M-V_kJ_per_mol": 88.3, "log10_of_the_rate_per_second_with_1_mol_per_L_of_etchant": {"ωB97M-V": 2.3, "PBE0-D3(BJ)": 2.7, "r²SCAN-D4": 3.3, "LC-ωPBE-D3(BJ)": 2.0, "CCSD(T)": 1.2, "ωB97M-V in C-PCM": 1.1}}], "net_reaction": {"about": "That bond's reaction with the neutral reagent, between separate molecules in the continuum with no explicit water, each at 1 mol/L but for water, which is pure. Against eight measured equilibria, ωB97M-V's net reactions are 28 kJ/mol (109%) too favourable for the four in which HF replaces a borate's OH, and 6 (47%) off on average for the rest.", "smiles": "O + [SiH3]Cl >> Cl + O[SiH3]", "free_energy_at_25_C_kJ_per_mol": {"ωB97M-V": 5.7, "PBE0-D3(BJ)": 11.2, "r²SCAN-D4": 5.7, "LC-ωPBE-D3(BJ)": 7.2, "CCSD(T)": 6.6, "ωB97M-V in C-PCM": -0.5}, "energy_without_thermal_terms_by_ωB97M-V_kJ_per_mol": 18.9}, "starts_in_the_search": 11537, "series": ["Si–Cl, with H or SiH₃ on the centre, in which what changes is the number of SiH₃ groups on the centre", "SiH₃–Cl with each etchant"], "structures_ang": {"the separate cluster": ["Si 0.139 -0.053 -0.041", "Cl -1.748 0.661 0.515", "H 0.521 0.638 -1.290", "H 1.072 0.264 1.060", "H 0.016 -1.511 -0.244"], "the reactants' complex": ["Si 1.631 -1.699 -1.071", "Cl 1.654 -2.971 -2.771", "O 1.509 -0.010 1.069", "O -1.351 0.569 -1.954", "O -0.520 1.431 0.323", "O -2.471 1.234 1.987", "H 0.300 -1.907 -0.477", "H 2.742 -2.184 -0.232", "H 1.843 -0.350 -1.621", "H -2.443 1.922 2.673", "H 2.323 0.505 1.197", "H 1.370 -0.478 1.909", "H -1.598 -0.370 -1.931", "H -0.835 1.064 -0.580", "H 0.269 0.877 0.643", "H -1.283 1.340 1.001", "H -2.473 0.394 2.474", "H -0.667 0.631 -2.640"], "held point 1": ["Si 1.687 1.370 -1.193", "Cl 2.594 3.265 -1.167", "O 0.770 -1.343 1.617", "O -1.063 0.413 1.489", "O 0.208 -1.657 -1.211", "O -2.109 0.036 -0.795", "H 0.237 1.599 -1.324", "H 2.245 0.651 -2.356", "H 2.037 0.719 0.083", "H 0.626 -2.056 2.261", "H -0.618 -1.137 -1.202", "H -3.011 -0.326 -0.789", "H -0.322 -0.305 1.594", "H -1.718 0.287 2.199", "H 1.641 -0.966 1.827", "H 0.481 -1.669 -0.274", "H -1.535 0.275 0.576", "H -2.151 0.843 -1.335"], "intermediate 1": ["Si 1.728 1.073 -1.613", "Cl 3.136 2.682 -2.360", "O 0.765 -1.351 1.600", "O -1.522 -0.269 1.949", "O 0.465 -0.441 -1.001", "O -2.155 0.284 -0.463", "H 0.867 1.119 -2.806", "H 2.783 0.053 -1.491", "H 1.325 1.828 -0.413", "H 0.811 -2.311 1.746", "H -0.484 -0.177 -0.933", "H -2.874 -0.245 -0.848", "H -0.607 -0.740 1.871", "H -2.156 -0.885 2.360", "H 1.482 -0.967 2.134", "H 0.682 -0.821 -0.115", "H -1.848 -0.046 0.995", "H -2.399 1.214 -0.612"], "saddle 1": ["Si -0.228 1.683 0.736", "Cl 2.489 1.640 1.441", "O 2.503 -0.900 0.001", "O -2.110 -0.468 -1.263", "O -1.869 1.514 0.098", "O 0.133 -1.841 -0.469", "H 0.441 1.359 -0.529", "H -0.219 0.672 1.805", "H -0.189 3.083 1.184", "H 1.551 -1.252 -0.169", "H -2.632 1.647 0.687", "H -0.181 -2.242 0.361", "H -1.301 -1.016 -1.069", "H -2.079 -0.244 -2.210", "H 2.488 -0.010 0.540", "H -2.042 0.535 -0.605", "H 2.982 -1.565 0.532", "H 0.265 -2.595 -1.072"], "the products' complex": ["Si -1.898 1.522 1.853", "Cl 0.553 2.402 -1.282", "O 1.318 -1.924 -0.989", "O -1.333 0.811 0.446", "O 2.419 0.342 -0.429", "O -1.128 -1.609 -0.136", "H -0.761 1.951 2.700", "H -2.691 0.473 2.529", "H -2.742 2.692 1.519", "H 2.018 -0.570 -0.672", "H 1.764 -2.671 -0.551", "H 1.356 -2.119 -1.942", "H -0.738 1.349 -0.155", "H -1.233 -0.590 0.107", "H 3.268 0.439 -0.901", "H 1.777 1.092 -0.758", "H -0.189 -1.765 -0.492", "H -1.760 -1.826 -0.847"]}, "run_times": ["search by a learned potential (OrbMol-v2) plus a model of solvation, 2 runs (13 to 18 atoms): 310 to 1,346 s each on 16 vCPUs (AMD EPYC, Intel Xeon).", "convergence of saddles, with the descents to their ends, by B3LYP-D4 in C-PCM water, in PySCF, 2 runs (18 atoms): 355 to 452 s each on 4 vCPUs (AMD EPYC).", "relaxation of the lowest candidates by B3LYP-D4 in C-PCM water, in PySCF, 9 runs (2 to 18 atoms): 16 to 371 s each on 4 vCPUs (AMD EPYC, Intel Xeon).", "vibrations by B3LYP-D4 in C-PCM water, in PySCF, 5 runs (18 atoms): 111 to 232 s each on 16 vCPUs (AMD EPYC, Intel Xeon).", "search by a learned potential (OrbMol-v2) plus a model of solvation, 4 runs (2 to 6 atoms): 9 to 18 s each on 4 vCPUs (AMD EPYC).", "vibrations by B3LYP-D4 in C-PCM water, in PySCF, 5 runs (2 to 13 atoms): 7 to 149 s each on 4 vCPUs (AMD EPYC, Intel Xeon).", "def2-TZVPD single points in PySCF, in four functionals in SMD water, and in ωB97M-V also in C-PCM and a vacuum, 10 runs (2 to 18 atoms): 9 to 326 s each on 4 vCPUs (AMD EPYC, Intel Xeon)."]}